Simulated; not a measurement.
{"formula": "BaLa2PtO5", "space_group": "P4/mbm", "property": "core-level shift in X-ray photoemission", "of": {"line": "O 1s", "reference": "IrO₂, in space group 136"}, "method": {"name": "r²SCAN without spin–orbit coupling, with a core electron taken out of one atom in a supercell of 36 atoms, and the valence electrons relaxed (ΔSCF). Our own script subtracts the reference crystal's result", "program": "VASP 6.6.1, with our DFT code and pydefect 0.10.1 for a charged supercell's images", "known_error": "In our tests on 16 lines of oxides with a gap, 11 shifts were 0.4 to 1.5 eV above the measured ones, by 1.1 on average, and the others, which were Ti's and those of the narrow-gap Bi₂O₂Se, were up to 0.8 below them."}, "notes": ["The hole leaves the supercell charged. The screening part includes a correction of +0.48 eV for its periodic images, with the electrons' permittivity of 5.2 to 5.5 that our DFT code gives in r²SCAN.", "Counted from the valence band's top, as the known error's measurements of such crystals are too, a shift tells as much of that top as of the atom's charge. Counted from the Fermi level, as most spectra are, the line would lie higher by up to that top's real distance from the conduction band. The top is r²SCAN's, whose error differs between kinds of state, so a small shift between two crystals with unlike tops may be the functional's.", "The sites of O are numbered as the structure lists them, and a value without a site is the mean over its atoms.", "A positive shift is a higher binding energy than the reference's. The initial-state part is from the level's depth in the ground state, and the screening part is positive where the hole is screened less well than in the reference. Satellites, vibrations and surfaces are left out.", "The level's depth is from the crystal's own cell, and the screening part from two runs of the supercell with the same settings, with the hole and without. There the hole's atom is a species of its own, and the others may have softer PAW files.", "The reference was calculated at its measured structure.", "The remaining notes are on the crystal's structure and ground state.", "In our tests on compounds of Rh, Ir, Pd, Pt or Au with oxygen or a halogen, the gap in r²SCAN was typically 30 to 50% narrower than HSE06's, which may itself be too wide.", "With spin–orbit coupling a gap in r²SCAN is usually too narrow, so it needn't be nearer the real one than the gap without."], "values": {"binding_energy_from_the_valence_band_top_eV": 528.86, "binding_energy_shift_eV": -1.14, "initial_state_part_eV": -2.21, "screening_part_eV": 1.07, "binding_energy_from_the_valence_band_top_by_site_eV": {"O1": 527.98, "O2": 529.08}, "binding_energy_shift_by_site_eV": {"O1": -2.02, "O2": -0.92}, "initial_state_part_by_site_eV": {"O1": -3.11, "O2": -1.98}, "screening_part_by_site_eV": {"O1": 1.09, "O2": 1.06}, "counted_from": "the valence band's top", "reference_counted_from": "the Fermi level"}, "structure": {"cell": {"a": 6.908, "c": 5.945}, "sites": [["Ba", "2a", 0, 0, 0], ["La", "4h", 0.1753, 0.6753, 0.5], ["Pt", "2d", 0, 0.5, 0], ["O", "2b", 0, 0, 0.5], ["O", "8k", 0.3586, 0.8586, 0.2464]], "relaxed_in": "r²SCAN", "starting_structure": "a measured one from the Crystallography Open Database"}, "ground_state": {"method": "r²SCAN", "program": "our DFT code", "energy_above_hull_meV_per_atom": 0, "magnetic_order": "none"}, "run_times": {"this_property": ["Our DFT code, r²SCAN DFPT permittivity and Born charges with their ground state (18 atoms, 72 k-points, further k-points of its own for the field's response): 16 s on 16 vCPUs (AMD EPYC).", "pydefect, image-charge correction: 2 s on 4 vCPUs (AMD EPYC).", "Its runs, timed or not, include those on its reference."]}}